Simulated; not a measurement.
{"formula": "YGa6Al", "space_group": "P4/mmm", "property": "electric field gradients and quadrupole couplings", "method": {"name": "r²SCAN", "program": "dft", "known_error": "In our tests on 74 crystals, 83 quadrupole couplings of various elements lay typically 10% from the measured ones, and within 25% four times in five, though small ones can be far off."}, "notes": ["The gradients are for atoms at rest. Vzz is the tensor's principal value of largest size. A coupling is the size of eQVzz/h, for the isotope's tabulated quadrupole moment Q (Stone, IAEA, INDC(NDS)-0833, 2021). A site's number counts its element's sites in the structure's order."], "caution": "Some of these results are doubtful; see the notes after them.", "structure": {"cell": {"a": 6.104, "c": 3.941}, "sites": [["Y", "1a", 0, 0, 0], ["Ga", "2f", 0, 0.5, 0], ["Ga", "4k", 0.2696, 0.2696, 0.5], ["Al", "1c", 0.5, 0.5, 0]], "relaxed_in": "r²SCAN", "starting_structure": "a calculated one from the Alexandria database"}, "values": {"sites": {"Y": {"Vzz_1e21_V_per_m2": -0.81, "asymmetry": 0.0}, "Ga1": {"Vzz_1e21_V_per_m2": -7.71, "asymmetry": 0.1, "isotope": "69Ga", "quadrupole_coupling_size_MHz": 31.9, "highest_NQR_line_MHz": 16.0}, "Ga2": {"Vzz_1e21_V_per_m2": 3.73, "asymmetry": 0.46, "isotope": "69Ga", "quadrupole_coupling_size_MHz": 15.4, "highest_NQR_line_MHz": 7.98}, "Al": {"Vzz_1e21_V_per_m2": -1.63, "asymmetry": 0.0, "Vzz_axis": "along c", "isotope": "27Al", "quadrupole_coupling_size_MHz": 5.76, "highest_NQR_line_MHz": 1.73}}}, "ground_state": {"method": "r²SCAN", "program": "dft", "energy_above_hull_meV_per_atom": 129, "magnetic_order": "none"}, "notes_on_the_results": {"notes": ["By Löwdin's projections, Al's p orbital along the axis of Vzz holds 0.61 electrons, and the two across it 0.55 each on average. These counts move charge from anions to cations, so they compare only between sites with like neighbours, and to about 0.03 electron. In our tests an imbalance of under 0.2 electron followed the gradient poorly.", "At Y, Ga1 and Ga2, a coarser mesh of k-points may change the gradient by up to a quarter, or by 0.04 × 10²¹ V/m² where it is small."]}, "run_times": {"this_property": ["r²SCAN single point with electric field gradients (8 atoms, 2,816 k-points): 13 s on 16 vCPUs (AMD EPYC).", "r²SCAN single point with electric field gradients (8 atoms, 1,296 k-points): 20 s on 4 vCPUs (AMD EPYC).", "r²SCAN single point (8 atoms, 576 k-points): 18 s on 4 vCPUs (AMD EPYC).", "Together these used 6.0 vCPU-minutes."]}}